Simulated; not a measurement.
{"formula": "NaFeP2O8", "space_group": "P-1", "property": "orbital make-up of the electronic states", "method": {"name": "r²SCAN+U (U = 2.5 eV on Fe), with Löwdin's projections of the states", "program": "our DFT code", "known_error": "In our tests on eleven compounds of Cr to Ni, VASP's U, which acts on other orbitals than our DFT code's, gave the d states 1 to 9 points more of the valence edge, in one made the lowest empty state another band's, and moved the d states' centre up by up to 0.4 eV and the anion's p down by up to 0.6 in the five where those were compared, while another choice of orbitals often changes a share by 10 to 60% of itself."}, "notes": ["Our DFT code projects the states on free atoms' orbitals, made orthogonal by Löwdin's method, and our own script averages over energy, so counts and shares are approximate.", "A shell's centre is the mean energy of the middle 80% of its filled states, over all its element's atoms, and its marks are the means around their 10% and 90% points. Its count includes its share of the bonds, so a formally empty shell has one too.", "What a shell has below the lowest energy that is counted, as in the 2s bands of N, O and F, is left out, so its count can be short.", "Energies are from the valence-band top, and states are counted down to −12 eV. A shell may have gaps between its marks, so its centre is a mean and needn't be a level. Weight in a distant band can pull a mark far out, and the centre too.", "The U lowers the filled states of the shell that it acts on and raises the empty ones, so these figures depend on its size.", "The shares of the highest filled and the lowest empty state are means over any states that are degenerate with them. Those within 0.3 eV can differ, since a flatter band nearby can outweigh that state.", "The rest of the states lies in shells that aren't named, such as most elements' outer s, or in no orbital, as between the atoms. Most metals' empty p shells aren't projected on, so their neighbours' counts and shares take in part of that weight.", "The remaining notes are on the crystal's structure and ground state.", "In our tests on oxides, the gap in r²SCAN with a U missed measured ones by 0.5 eV on average, and was about as often too wide as too narrow.", "r²SCAN+U can choose the wrong magnetic order, or give one to a crystal that really has none."], "caution": "The crystal's structure or ground state is in some doubt; see the notes after the results.", "values": {"filled_shells": {"Fe 3d": {"electrons_per_atom": 5.6, "centre_eV": -5.81, "lower_mark_eV": -7.8, "upper_mark_eV": -2.0}, "P 3p": {"electrons_per_atom": 1.1, "centre_eV": -5.07, "lower_mark_eV": -7.5, "upper_mark_eV": -2.3}, "O 2p": {"electrons_per_atom": 4.9, "centre_eV": -3.06, "lower_mark_eV": -7.1, "upper_mark_eV": -0.6}}, "shares_within_0.3_eV_of_the_valence_band_top_percent": {"O 2p": 97, "Fe 3d": 2, "the rest": 1}, "shares_within_0.3_eV_of_the_conduction_band_bottom_percent": {"Fe 3d": 90, "O 2p": 8, "P 3p": 1, "the rest": 1}, "shares_of_the_highest_filled_state_percent": {"O 2p": 98, "Fe 3d": 1, "the rest": 1}, "shares_of_the_lowest_empty_state_percent": {"Fe 3d": 92, "O 2p": 5, "P 3p": 1, "the rest": 1}}, "structure": {"cell": {"a": 4.955, "b": 5.173, "c": 6.457, "alpha": 90.28, "beta": 97.99, "gamma": 117.9}, "sites": [["Na", "1a", 0, 0, 0], ["Fe", "1b", 0, 0, 0.5], ["P", "2i", 0.3086, 0.6244, 0.2665], ["O", "2i", 0.1671, 0.7599, 0.3911], ["O", "2i", 0.1679, 0.6074, 0.0148], ["O", "2i", 0.23, 0.3115, 0.3114], ["O", "2i", 0.3527, 0.1801, 0.7457]], "relaxed_in": "r²SCAN+U (U = 2.5 eV on Fe)", "starting_structure": "a guess, made by putting other elements into a known structure and scaling its cell"}, "ground_state": {"method": "r²SCAN+U", "program": "our DFT code", "energy_above_hull_meV_per_atom": 106, "magnetic_order": "antiferromagnetic"}, "notes_on_the_results": {"notes": ["The remaining notes are on the crystal's structure and ground state.", "The crystal's relaxation began in space group P-3 with 12 atoms in the primitive cell, and didn't keep that symmetry.", "The pattern of the opposed spins is in doubt, since the order that was lowest in rougher runs seems to lack a change of structure by which the ground state gained."]}, "run_times": {"this_property": ["Our DFT code, r²SCAN+U single point with density of states (24 atoms, 60 k-points, 648-point k-mesh for the density of states, spin-polarised): 2.5 min on 16 vCPUs (Intel Xeon)."]}}